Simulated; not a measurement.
{"formula": "V2Pd3Pt", "space_group": "Pmm2", "property": "plasma frequency and Fermi velocity", "method": {"name": "r²SCAN", "program": "The DFT code and BoltzTraP2 26.3.1", "known_error": "In our tests on 28 metals, its plasma frequencies missed the measured ones by 13% in the median and were mostly too high, most of all in the magnets Fe and FeSn, at 1.7 and 2.6 times the measured."}, "notes": ["BoltzTraP2 interpolated the bands from 6948 irreducible k-points. The sums over the Fermi surface are at 300 K, without spin–orbit coupling, averaged over magnetic domains. The plasma frequency is Drude's, unscreened. All electrons are taken to have one mean free path λ, which isn't calculated. Correlations that make electrons heavier are left out.", "These are the figures of the magnetic order that is given, and can change much with that order.", "The remaining notes are on the crystal's structure and ground state.", "r²SCAN can give a metal moments that are too large, or that the real one lacks, and can choose the wrong order."], "caution": "The crystal's structure or ground state is in some doubt; see the notes after the results.", "structure": {"cell": {"a": 2.739, "b": 3.812, "c": 8.297}, "sites": [["V", "1a", 0, 0, 0], ["V", "1d", 0.5, 0.5, 0.4977], ["Pd", "1a", 0, 0, 0.3369], ["Pd", "1a", 0, 0, 0.661], ["Pd", "1d", 0.5, 0.5, 0.8314], ["Pt", "1d", 0.5, 0.5, 0.1592]], "relaxed_in": "r²SCAN", "starting_structure": "a calculated one from the Open Quantum Materials Database"}, "values": {"plasma_frequency_eV": 3.41, "rms_fermi_velocity_1e5_m_per_s": 3.23, "resistivity_times_mean_free_path_1e-16_ohm_m2": 15.4, "lowest_plasma_frequency_eV": 2.72, "highest_plasma_frequency_eV": 3.95, "resistivity_times_mean_free_path_along_best_axis_1e-16_ohm_m2": 13.7, "resistivity_times_mean_free_path_along_worst_axis_1e-16_ohm_m2": 20.5}, "ground_state": {"method": "r²SCAN", "program": "dft", "energy_above_hull_meV_per_atom": 11, "magnetic_order": "antiferromagnetic"}, "notes_on_the_results": {"notes": ["The plasma frequency is 3.95 eV along a, 3.43 along b and 2.72 along c, with a root mean square of 3.41. On their own k-mesh, these sums have 0.61 states per eV and atom at the Fermi level.", "The resistivity times λ is 13.7 × 10⁻¹⁶ Ω m² along b, 13.7 along a and 20.5 along c, with a harmonic mean of 15.4.", "The remaining notes are on the crystal's structure and ground state.", "In its magnetic order, a distortion strains the crystal by up to 0.2%, which is averaged out in the structure that is given."]}, "run_times": {"this_property": ["r²SCAN single point with band energies, 30 runs (12 atoms, 486 k-points, spin-polarised): from 56 s (bands at 140 k-points) to 1.8 min (bands at 464 k-points) on 16 vCPUs (AMD EPYC), summing to 43 min.", "BoltzTraP2, band interpolation and Boltzmann transport, 4 runs (12 atoms, 16 bands): from 5 s (140 irreducible k-points) to 36 s (2,530 irreducible k-points) on 4 vCPUs (Intel Xeon), summing to 58 s.", "BoltzTraP2, band interpolation and Boltzmann transport (12 atoms, 16 bands, 6,948 irreducible k-points): 3.0 min on 32 vCPUs (AMD EPYC).", "Together these used 13 vCPU-hours."]}}